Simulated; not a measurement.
{"material": "amorphous SiO₂/largely crystalline HfO₂ with an oxide layer of 50% V and 50% Y", "family": "dipole layers between amorphous silica and largely crystalline hafnia", "design": {"dopant": "V", "codopant": "Y", "share": 50}, "added_cations_1e14_per_cm2": {"V": 3.63, "Y": 3.63}, "method": "Learned potentials made this structure. NEP89 quenched the two films, and PET-MAD relaxed them, and then, with every mass set to 25 u, melted the middle of the stack at 5000 K, held it at 3200 K for 4.5 ps, cooled it to 1400 K in 9 ps and then to 100 K, and relaxed it. r²SCAN at 500 eV (PAW, Γ point, dipole correction) then relaxed it for up to 12 steps, towards 0.12 eV/Å. Atoms tagged 0 stayed where the potentials put them, and those tagged 2 moved as one body. The undoped stacks' and crystalline oxides' values were calculated beforehand in the DFT code, with the same PAW files. A threshold shift is the vacuum step of a blank, which is the same stack with a layer of HfO₂, less this stack's.", "check_against_measurements": "This method missed its check: for six elements, differences between mean shifts were 0.32 V off, where 0.25 was allowed and predicting no change gives 0.44. That supports a large change's direction, and not its size. The other quantities are unchecked. No measured shift was compared for V. Measured with Y alone, in other stacks: −0.14 V for 0.1 nm of its oxide, and −0.22 V for 0.7 nm (Zheng et al., IEEE Transactions on Electron Devices, 2022).", "limits": "There is no silicon channel, gate metal or fixed charge, and the layer was put at the interface by hand. The potentials have no explicit long-range electrostatics. PET-MAD's energies favour large dipoles more than r²SCAN's do, so it probably exaggerates differences between layers. The slab's free faces can set its gap. The melt's height is fixed by an assumed volume for each oxide, which the added thickness mostly repeats.", "note": "This is one small glass. Its step scatters from glass to glass by 0.6 to 1.2 V, depending on the layer, so only the mean of many is a prediction. A state's shares are as the DFT code divides it among the atoms, and another division would give other shares.", "zero_of_the_shifts": "The blank only adds HfO₂ to HfO₂, which should shift nothing, yet its vacuum step lies 0.26 ± 0.05 V from that of the stack with no layer, for an unknown cause. So the zero of these shifts is unsure by about that much, and those from the blank were mostly more negative than the measured ones. This layer's mean shift is negative from the blank and positive from the stack with no layer, so the calculation doesn't show which way it moves a threshold.", "threshold_shift_of_all_cells_V": {"mean": -0.261, "standard_error": 0.068, "cells": 127, "mean_from_the_stack_with_no_layer": 0.007}, "r2SCAN": {"vacuum_step_hafnia_less_silica_eV": -1.238, "slab_gap_eV": 2.211, "highest_filled_state_shares": {"O": 0.95, "Si": 0.0, "Hf": 0.04, "Y": 0.0, "V": 0.0}, "lowest_empty_state_shares": {"O": 0.25, "Si": 0.0, "Hf": 0.01, "Y": 0.01, "V": 0.73}, "threshold_shift_V": -0.442, "largest_force_left_eV_per_angstrom": 0.11, "dopants": {"V": {"effective_coordination_number": 3.92, "oxygen_bond_angstrom": 1.726, "share_of_its_oxygens_on_Si": 0.07, "share_of_its_oxygens_on_Hf": 0.47}, "Y": {"effective_coordination_number": 5.39, "oxygen_bond_angstrom": 2.271, "share_of_its_oxygens_on_Si": 0.2, "share_of_its_oxygens_on_Hf": 0.55}}, "Si_O_Si_bridges": 46, "oxygens_on_one_Si": 4, "O_O_bonds": 0}, "structure_from_the_learned_potentials": {"cell_angstrom": [10.5, 10.5, 30.0], "elements": "O O Si O O Si O Si Si O O O Si O O O O O O O O O O Si O O O O O Si Si O Si Si O O O O Si O O O O Si Si O Si Si Si O O Si Si O Si O O O Si O O O Si O Si O O Si O O O Si O O Hf O O O Hf O Hf O O O O O O Hf O O Hf O O O O O Hf O Hf O Hf O Hf O Hf Hf O Hf Hf Hf O Hf O O Hf O O Hf O Hf O Hf O O O O O O O O Hf Hf O Hf O O O O Hf O Hf O O O O Y O O Y V O O O O O O O O O V V V O Y O O Y O", "tags": "101110010000011110111100011001100101111000100010100000101101001000011010121221211211122112111121122211222212222121212122112212211112111222211212111111111111111111111111", "positions_angstrom": [[6.897, 7.421, 11.544], [4.267, 9.809, 9.011], [2.013, 1.332, 12.005], [9.633, 3.005, 14.198], [0.434, 1.781, 12.156], [1.011, 0.326, 6.964], [6.202, 9.382, 7.091], [7.515, 0.059, 12.133], [4.406, 6.244, 7.433], [1.91, 1.123, 5.862], [3.037, 5.492, 7.823], [6.726, 3.792, 5.403], [10.164, 8.204, 6.851], [1.141, 6.455, 10.183], [8.573, 0.865, 13.068], [2.197, 10.418, 12.789], [8.616, 3.114, 11.771], [7.624, 4.59, 7.821], [2.164, 9.025, 10.6], [6.486, 9.574, 12.95], [2.879, 2.552, 12.682], [2.554, 1.053, 10.475], [8.337, 10.475, 8.081], [10.288, 6.881, 9.393], [7.386, 8.302, 9.13], [2.045, 4.066, 9.626], [8.384, 9.575, 11.173], [5.408, 3.419, 7.685], [9.9, 5.67, 8.387], [1.834, 8.909, 12.223], [6.592, 7.894, 13.069], [10.489, 1.35, 7.669], [3.357, 1.663, 6.389], [2.029, 5.24, 10.755], [8.288, 2.269, 6.75], [1.41, 4.623, 12.154], [3.51, 5.843, 11.223], [1.8, 3.643, 14.845], [7.978, 8.118, 10.596], [9.252, 4.658, 5.899], [2.946, 2.609, 7.67], [0.332, 9.541, 6.238], [2.865, 7.81, 12.857], [2.288, 4.052, 7.998], [7.985, 3.82, 6.431], [8.599, 2.178, 9.385], [7.618, 2.562, 10.611], [4.647, 9.438, 7.47], [2.736, 10.172, 9.587], [0.233, 6.815, 6.216], [1.908, 10.267, 8.188], [6.268, 4.406, 8.674], [8.918, 1.454, 7.988], [4.84, 5.424, 6.067], [2.313, 3.935, 13.349], [10.433, 8.205, 8.465], [5.215, 7.017, 13.311], [6.564, 3.709, 10.108], [7.622, 9.087, 7.745], [9.218, 7.104, 10.552], [4.16, 0.255, 6.617], [5.475, 5.844, 8.641], [9.488, 2.186, 12.797], [4.175, 7.852, 7.223], [10.364, 5.351, 6.854], [8.543, 8.26, 6.692], [1.026, 4.237, 6.997], [3.795, 6.514, 12.698], [8.219, 9.614, 18.809], [4.233, 2.712, 5.473], [6.838, 1.242, 11.202], [5.255, 3.833, 6.088], [9.344, 8.163, 16.957], [6.693, 0.757, 24.537], [6.88, 2.622, 20.483], [6.696, 4.257, 24.547], [1.442, 0.755, 24.537], [5.391, 2.727, 19.026], [2.737, 9.498, 24.168], [7.729, 7.519, 14.13], [6.899, 5.91, 20.47], [9.463, 2.505, 22.778], [5.561, 0.819, 20.89], [9.641, 0.701, 17.217], [2.901, 2.243, 18.593], [9.134, 7.757, 24.589], [6.741, 6.004, 22.585], [3.854, 4.243, 18.518], [8.176, 4.324, 20.673], [6.738, 9.507, 22.58], [1.662, 6.012, 20.371], [2.833, 0.61, 20.479], [4.184, 9.252, 15.664], [5.565, 7.74, 20.864], [6.742, 2.513, 22.583], [9.383, 9.864, 15.061], [9.516, 4.232, 19.149], [1.49, 6.001, 22.585], [2.74, 2.501, 24.171], [6.694, 7.758, 24.538], [6.94, 9.52, 20.45], [5.457, 7.817, 17.32], [7.989, 9.504, 24.163], [4.21, 9.5, 22.778], [0.076, 0.755, 23.063], [7.99, 2.503, 24.167], [8.036, 0.735, 20.778], [7.99, 6.004, 24.17], [2.738, 5.999, 24.172], [0.075, 7.754, 23.064], [3.883, 7.751, 24.595], [4.4, 0.967, 19.182], [3.888, 4.249, 24.597], [8.292, 2.513, 18.973], [5.324, 7.751, 23.067], [0.297, 7.714, 20.907], [4.212, 6.001, 22.784], [9.453, 0.784, 19.339], [1.441, 7.751, 24.54], [0.078, 4.254, 23.068], [3.004, 9.106, 18.166], [1.621, 9.457, 20.504], [9.134, 0.751, 24.588], [9.461, 9.505, 22.772], [2.966, 6.209, 18.712], [3.882, 0.746, 24.59], [1.492, 2.511, 22.584], [0.245, 9.48, 19.065], [0.334, 4.224, 20.841], [5.47, 5.823, 19.003], [4.357, 7.626, 19.179], [5.329, 4.253, 23.071], [4.539, 4.973, 16.684], [1.714, 2.481, 20.428], [0.174, 6.043, 18.966], [4.214, 2.504, 22.784], [1.488, 9.502, 22.581], [9.138, 4.252, 24.591], [5.324, 0.751, 23.065], [8.066, 7.726, 20.521], [9.513, 7.772, 19.115], [1.445, 4.254, 24.546], [8.118, 5.874, 18.595], [9.462, 6.004, 22.781], [5.439, 9.596, 18.974], [9.892, 7.782, 14.473], [0.393, 8.45, 12.725], [9.893, 3.789, 16.936], [1.248, 2.337, 16.858], [9.456, 4.343, 15.38], [7.006, 9.881, 16.279], [4.837, 0.676, 17.183], [5.698, 4.274, 21.049], [2.821, 4.228, 20.365], [1.73, 7.888, 15.877], [2.103, 4.218, 17.431], [2.84, 7.845, 20.583], [0.326, 2.438, 18.956], [3.347, 5.252, 13.715], [2.59, 9.25, 16.467], [5.446, 9.615, 16.895], [8.835, 9.813, 16.591], [7.885, 4.842, 15.54], [6.48, 5.926, 16.944], [10.465, 5.697, 15.053], [1.839, 0.208, 16.221], [2.484, 5.607, 15.943], [0.318, 0.782, 20.944]]}, "structure_after_r2SCAN": {"cell_angstrom": [10.5, 10.5, 30.0], "elements": "O O Si O O Si O Si Si O O O Si O O O O O O O O O O Si O O O O O Si Si O Si Si O O O O Si O O O O Si Si O Si Si Si O O Si Si O Si O O O Si O O O Si O Si O O Si O O O Si O O Hf O O O Hf O Hf O O O O O O Hf O O Hf O O O O O Hf O Hf O Hf O Hf O Hf Hf O Hf Hf Hf O Hf O O Hf O O Hf O Hf O Hf O O O O O O O O Hf Hf O Hf O O O O Hf O Hf O O O O Y O O Y V O O O O O O O O O V V V O Y O O Y O", "tags": "101110010000011110111100011001100101111000100010100000101101001000011010121221211211122112111121122211222212222121212122112212211112111222211212111111111111111111111111", "positions_angstrom": [[6.904, 7.421, 11.546], [4.267, 9.809, 9.011], [2.01, 1.345, 11.967], [9.644, 2.997, 14.136], [0.428, 1.79, 12.102], [1.011, 0.326, 6.964], [6.202, 9.382, 7.091], [7.479, 0.084, 12.073], [4.406, 6.244, 7.433], [1.91, 1.123, 5.862], [3.037, 5.492, 7.823], [6.726, 3.792, 5.403], [10.164, 8.204, 6.851], [1.154, 6.479, 10.153], [8.538, 0.903, 12.985], [2.19, 10.43, 12.748], [8.61, 3.151, 11.735], [7.624, 4.59, 7.821], [2.175, 9.028, 10.562], [6.423, 9.615, 12.866], [2.882, 2.57, 12.624], [2.553, 1.064, 10.443], [8.337, 10.475, 8.081], [10.288, 6.881, 9.393], [7.386, 8.302, 9.13], [2.041, 4.062, 9.615], [8.37, 9.577, 11.16], [5.408, 3.419, 7.685], [9.9, 5.67, 8.387], [1.811, 8.93, 12.167], [6.539, 7.948, 13.039], [10.489, 1.35, 7.669], [3.357, 1.663, 6.389], [2.034, 5.26, 10.711], [8.288, 2.269, 6.75], [1.401, 4.643, 12.092], [3.514, 5.87, 11.156], [1.747, 3.703, 14.735], [7.979, 8.114, 10.592], [9.252, 4.658, 5.899], [2.946, 2.609, 7.67], [0.332, 9.541, 6.238], [2.815, 7.812, 12.807], [2.288, 4.052, 7.998], [7.985, 3.82, 6.431], [8.599, 2.178, 9.385], [7.608, 2.582, 10.592], [4.647, 9.438, 7.47], [2.744, 10.182, 9.573], [0.233, 6.815, 6.216], [1.908, 10.267, 8.188], [6.268, 4.406, 8.674], [8.918, 1.454, 7.988], [4.84, 5.424, 6.067], [2.317, 3.961, 13.269], [10.433, 8.205, 8.465], [5.17, 7.064, 13.264], [6.554, 3.728, 10.108], [7.622, 9.087, 7.745], [9.213, 7.093, 10.549], [4.16, 0.255, 6.617], [5.475, 5.844, 8.641], [9.482, 2.196, 12.73], [4.175, 7.852, 7.223], [10.364, 5.351, 6.854], [8.543, 8.26, 6.692], [1.026, 4.237, 6.997], [3.771, 6.54, 12.634], [8.127, 9.752, 18.511], [4.233, 2.712, 5.473], [6.808, 1.262, 11.144], [5.255, 3.833, 6.088], [9.259, 8.291, 16.7], [6.59, 0.9, 24.218], [6.78, 2.762, 20.175], [6.593, 4.4, 24.228], [1.339, 0.898, 24.219], [5.311, 2.843, 18.704], [2.635, 9.64, 23.85], [7.626, 7.602, 14.16], [6.798, 6.054, 20.156], [9.36, 2.648, 22.459], [5.464, 0.954, 20.569], [9.522, 0.86, 16.929], [2.819, 2.373, 18.31], [9.032, 7.9, 24.271], [6.638, 6.146, 22.266], [3.786, 4.36, 18.257], [8.07, 4.474, 20.388], [6.635, 9.65, 22.261], [1.572, 6.165, 20.04], [2.742, 0.733, 20.163], [4.077, 9.4, 15.321], [5.46, 7.886, 20.541], [6.639, 2.656, 22.264], [9.346, 9.965, 14.822], [9.413, 4.382, 18.878], [1.387, 6.144, 22.266], [2.637, 2.644, 23.852], [6.591, 7.901, 24.22], [6.842, 9.66, 20.137], [5.357, 7.95, 16.985], [7.886, 9.646, 23.845], [4.107, 9.642, 22.459], [-0.027, 0.898, 22.745], [7.888, 2.646, 23.849], [7.943, 0.868, 20.483], [7.887, 6.147, 23.852], [2.636, 6.142, 23.854], [-0.028, 7.897, 22.746], [3.78, 7.894, 24.277], [4.31, 1.089, 18.868], [3.785, 4.392, 24.278], [8.197, 2.656, 18.692], [5.221, 7.894, 22.749], [0.199, 7.862, 20.59], [4.11, 6.144, 22.466], [9.352, 0.929, 19.048], [1.339, 7.894, 24.222], [-0.024, 4.397, 22.749], [2.952, 9.26, 17.806], [1.519, 9.603, 20.2], [9.032, 0.894, 24.27], [9.358, 9.648, 22.453], [2.864, 6.373, 18.348], [3.78, 0.889, 24.272], [1.39, 2.654, 22.265], [0.161, 9.624, 18.748], [0.244, 4.373, 20.53], [5.365, 5.973, 18.693], [4.272, 7.764, 18.847], [5.226, 4.396, 22.753], [4.437, 5.076, 16.43], [1.627, 2.623, 20.126], [0.079, 6.19, 18.654], [4.112, 2.646, 22.465], [1.385, 9.645, 22.263], [9.035, 4.395, 24.272], [5.221, 0.894, 22.747], [7.966, 7.871, 20.226], [9.414, 7.913, 18.826], [1.342, 4.397, 24.227], [8.009, 6.018, 18.301], [9.36, 6.147, 22.462], [5.358, 9.725, 18.643], [9.84, 7.853, 14.369], [0.357, 8.492, 12.617], [9.757, 3.945, 16.736], [1.141, 2.472, 16.596], [9.357, 4.432, 15.166], [6.918, 10.018, 15.978], [4.761, 0.81, 16.869], [5.58, 4.415, 20.714], [2.725, 4.392, 20.069], [1.599, 8.028, 15.605], [1.969, 4.347, 17.252], [2.742, 7.99, 20.241], [0.228, 2.57, 18.678], [3.335, 5.274, 13.63], [2.49, 9.4, 16.136], [5.345, 9.748, 16.558], [8.736, 9.95, 16.326], [7.785, 4.93, 15.219], [6.373, 6.056, 16.608], [10.41, 5.754, 14.85], [1.74, 0.365, 15.953], [2.363, 5.758, 15.812], [0.229, 0.923, 20.634]]}, "run_times": ["melt and quench of 2 cells with the learned potential PET-MAD, 64 runs (168 atoms): 2,280 to 5,525 s each on 4 vCPUs (AMD EPYC, Intel Xeon).", "r²SCAN relaxation, 128 runs (168 atoms): 89 to 735 s each on 16 vCPUs (AMD EPYC, Intel Xeon).", "HSE06 single point, 4 runs (168 atoms): 454 to 712 s each on 16 vCPUs (AMD EPYC)."]}